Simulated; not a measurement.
{"formula": "MgPd5Au6", "space_group": "Immm", "property": "electric field gradients and quadrupole couplings", "method": {"name": "r²SCAN", "program": "our DFT code", "known_error": "These runs use's own PAW data, which differ from the ground state's."}, "notes": ["The gradients are for atoms at rest. Vzz is the tensor's principal value of largest size. A coupling is the size of eQVzz/h, for the isotope's tabulated quadrupole moment Q (Stone, IAEA, INDC(NDS)-0833, 2021). A site's number counts its element's sites in the structure's order.", "Spin–orbit coupling is left out, which can move the gradients at and beside Au. In our tests it moved some heavy elements' by next to nothing, and Bi's in Bi₂Se₃ by over half."], "caution": "Some of these results are doubtful; see the notes after them.", "structure": {"cell": {"a": 4.08, "b": 7.859, "c": 12.174}, "sites": [["Mg", "2a", 0, 0, 0], ["Pd", "2d", 0.5, 0, 0.5], ["Pd", "4i", 0, 0, 0.331], ["Pd", "4j", 0.5, 0, 0.1608], ["Au", "4h", 0, 0.2455, 0.5], ["Au", "8l", 0, 0.252, 0.167]], "relaxed_in": "r²SCAN", "starting_structure": "a calculated one from the Alexandria database"}, "values": {"sites": {"Mg": {"Vzz_1e21_V_per_m2": 0.44, "asymmetry": 0.41, "isotope": "25Mg", "quadrupole_coupling_size_MHz": 2.13, "highest_NQR_line_MHz": 0.619}, "Pd1": {"Vzz_1e21_V_per_m2": null}, "Pd2": {"Vzz_1e21_V_per_m2": null}, "Pd3": {"Vzz_1e21_V_per_m2": -2.34, "asymmetry": 0.24, "isotope": "105Pd", "quadrupole_coupling_size_MHz": 37.4, "highest_NQR_line_MHz": 11.1}, "Au1": {"Vzz_1e21_V_per_m2": 5.56, "asymmetry": 0.96, "Vzz_axis": "along a", "isotope": "197Au", "quadrupole_coupling_size_MHz": 73.6, "highest_NQR_line_MHz": 42.1}, "Au2": {"Vzz_1e21_V_per_m2": 6.81, "asymmetry": 0.11, "Vzz_axis": "along its bonds to Mg and Pd", "isotope": "197Au", "quadrupole_coupling_size_MHz": 90.1, "highest_NQR_line_MHz": 45.1}}}, "ground_state": {"method": "r²SCAN", "program": "our DFT code", "energy_above_hull_meV_per_atom": 2, "magnetic_order": "none"}, "notes_on_the_results": {"notes": ["In 10²¹ V/m², Vzz comes out as −0.76 (asymmetry 0.35) at Pd1 and +0.74 (asymmetry 0.14) at Pd2. That isn't given as a value, since it changes much with the k-points.", "By Löwdin's projections in our DFT code, Au1's d orbitals hold 9.76 electrons, and dxy + dx²−y² − (dxz + dyz)/2 − dz² is 0.00, with z along the axis of Vzz; Au2's d orbitals hold 9.75 electrons, and dxy + dx²−y² − (dxz + dyz)/2 − dz² is −0.01, with z along the axis of Vzz. These counts move charge from anions to cations, so they compare only between sites with like neighbours, and to about 0.03 electron. A positive imbalance makes Vzz more positive, but uneven p orbitals, which aren't counted, often outweigh it.", "The gradient at Pd3 is what is left of large parts that cancel. In our repeats of gradients over 0.3 × 10²¹ V/m² that passed our other checks, our DFT code's and VASP's sizes differed by over a quarter at 3 of 36 sites of Pd.", "The gradient at Au1 and Au2 is less sure than the known error says. Those of linear gold(I) were 11 to 38% too small, and those of square-planar gold(III) up to 1.9 mm/s off, most of all where the measured one is near zero.", "At Mg and Pd3, a coarser mesh of k-points may change the gradient by up to a quarter, or by 0.04 × 10²¹ V/m² where it is small.", "Where the asymmetry is near 1, Vzz's sign and axis say little."]}, "run_times": {"this_property": ["Our DFT code, r²SCAN single point with electric field gradients (12 atoms, 1,080 k-points): 2.7 min on 4 vCPUs (Intel Xeon).", "Our DFT code, r²SCAN single point with electric field gradients on a coarser k-mesh as a check (12 atoms, 432 k-points): 42 s on 4 vCPUs (Intel Xeon).", "Our DFT code, r²SCAN single point (12 atoms, 432 k-points): 2.1 min on 4 vCPUs (Intel Xeon).", "Together these used 22 vCPU-minutes."]}}